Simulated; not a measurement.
{"formula": "Zr6Pt7Ga16", "space_group": "Fm-3m", "property": "core-level shift in X-ray photoemission", "of": {"line": "Pt 4f", "reference": "platinum, in space group 225"}, "method": {"name": "r²SCAN without spin–orbit coupling, with a core electron lifted to the Fermi level on one atom in a supercell of 29 atoms, and the valence electrons relaxed (ΔSCF). Our own script subtracts the reference crystal's result", "program": "VASP 6.6.1", "known_error": "In our tests on 43 lines of metals it missed the measured shifts by 0.3 eV on average, and Pd's and Pt's in intermetallics were about 0.6 too high."}, "notes": ["The sites of Pt are numbered as the structure lists them, and a value without a site is the mean over its atoms.", "A positive shift is a higher binding energy than the reference's. The initial-state part is from the level's depth in the ground state, and the screening part is positive where the hole is screened less well than in the reference. Satellites, vibrations and surfaces are left out.", "The level's depth is from the crystal's own cell, and the screening part from two runs of the supercell with the same settings, with the hole and without. There the hole's atom is a species of its own, and the others may have softer PAW files.", "The reference was calculated at its measured structure."], "structure": {"cell": {"a": 12.437}, "sites": [["Zr", "24e", 0.3013, 0, 0], ["Pt", "4a", 0, 0, 0], ["Pt", "24d", 0, 0.25, 0.25], ["Ga", "32f", 0.1227, 0.1227, 0.1227], ["Ga", "32f", 0.3459, 0.3459, 0.3459]], "relaxed_in": "r²SCAN", "starting_structure": "a calculated one from the Materials Project"}, "values": {"binding_energy_from_the_fermi_level_eV": 72.74, "binding_energy_shift_eV": 1.67, "initial_state_part_eV": 0.98, "screening_part_eV": 0.68, "binding_energy_from_the_fermi_level_by_site_eV": {"Pt1": 72.61, "Pt2": 72.76}, "binding_energy_shift_by_site_eV": {"Pt1": 1.55, "Pt2": 1.69}, "initial_state_part_by_site_eV": {"Pt1": 0.87, "Pt2": 1.0}, "screening_part_by_site_eV": {"Pt1": 0.67, "Pt2": 0.69}, "counted_from": "the Fermi level", "reference_counted_from": "the Fermi level"}, "ground_state": {"method": "r²SCAN", "program": "our DFT code", "energy_above_hull_meV_per_atom": 62, "magnetic_order": "none"}, "run_times": {"this_property": ["VASP, r²SCAN ground state with its core levels, 2 runs: 17 s (1 atom, 24×24×24 k-mesh) and 4.2 min (29 atoms, 6×6×6 k-mesh) on 16 vCPUs (AMD EPYC).", "VASP, r²SCAN ΔSCF core-level binding energy from a ground state and a core-hole run, 3 runs (4×4×4 k-mesh): from 4.8 min (27 atoms) to 6.4 min (29 atoms) on 16 vCPUs (AMD EPYC), summing to 18 min.", "Together these used 5.9 vCPU-hours.", "Its runs, timed or not, include those on its reference."]}}